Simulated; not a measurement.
{"formula": "FeHC5O4", "space_group": "C2/m", "property": "surface energy and work function", "of": {"face": "(1 1 -1)", "termination": "O, with FeHC at 0.89 Å beneath it as cut"}, "method": {"name": "r²SCAN on a slab", "program": "dft", "known_error": "In our r²SCAN tests on four faces of Fe and Ni, work functions were 0.25 to 1.0 eV too low, and Fe's mean surface energy matched measurement; other magnets' are untested."}, "notes": ["The slab was started in the crystal's magnetic order, and no other was tried at the face.", "The surface stress is rough: in our test on one face of a metal, it went from 0.8 to 1.9 N/m with the mesh and the thickness.", "The moments are sizes, for each element's outermost atoms, however deep those lie. Each is within a sphere whose radius is about 0.4 of its atom's shortest bond, so a change in that bond at the face changes the value by that alone.", "The cut parts a slightly buckled plane of atoms, and a face that ends in the whole plane can have very different values.", "The cut breaks 7.6 Fe–O (2.00 to 2.27 Å) bonds per nm², for the two new faces together.", "The slab is bare and stoichiometric. A learned potential (PET-OMat) chose its cut and starting positions, from which r²SCAN relaxed it. A reconstruction may have been missed, and no other thickness was tried.", "The remaining notes are on the crystal's structure and ground state.", "Without a U, r²SCAN can turn an insulating oxide or halide with moments into a metal.", "r²SCAN can give a metal moments that are too large, or that the real one lacks, and can choose the wrong order."], "caution": "The crystal's structure or ground state is in some doubt; see the notes after the results.", "structure": {"cell": {"a": 6.183, "b": 17.401, "c": 4.611, "beta": 116.25}, "sites": [["Fe", "4g", 0, 0.2092, 0], ["H", "4i", 0.1908, 0, 0.4371], ["C", "4i", 0.3288, 0, 0.6844], ["C", "8j", 0.0893, 0.4297, 0.1618], ["C", "8j", 0.2122, 0.3603, 0.3504], ["O", "8j", 0.201, 0.135, 0.347], ["O", "8j", 0.2384, 0.3004, 0.2065]], "relaxed_in": "r²SCAN", "starting_structure": "a measured one from the Crystallography Open Database", "slab": {"atoms": 132, "thickness_A": 12.7, "surface_cell": {"a": 9.23, "b": 11.71, "gamma": 76.5}}}, "values": {"surface_energy_J_per_m2": 0.4, "work_function_eV": 5.42, "tensile_surface_stress_averaged_over_directions_N_per_m": -0.5, "outer_atoms_move_out_from_slab_middle_A": {"O": 0.28}, "moment_within_spheres_of_topmost_atoms_μB": {"Fe": 3.25}, "their_moment_within_spheres_in_the_crystal_μB": {"Fe": 3.44}}, "ground_state": {"method": "r²SCAN", "program": "dft", "energy_above_hull_meV_per_atom": 166, "magnetic_order": "ferromagnetic", "kind_of_order_is_decided_in_this_method": false}, "notes_on_the_results": {"notes": ["The slab has a gap of 0.17 eV, at whose middle the Fermi level is taken.", "The remaining notes are on the crystal's structure and ground state.", "A distortion to a lower symmetry strains the crystal by up to 0.2% and shifts atoms by up to 0.05 Å, which is averaged out in the structure that is given."]}, "run_times": {"this_property": ["The learned potential PET-OMat, first guess at the structure, which DFT may not use (44 atoms): 15 s on 4 vCPUs (AMD EPYC).", "The learned potential PET-OMat, screening and relaxations of candidate slabs, 4 runs: from 7 s (at most 96 atoms) to 18 min (at most 200 atoms, 8 faces) on 16 vCPUs (AMD EPYC), summing to 31 min.", "r²SCAN relaxation in a fixed cell, 2 runs (spin-polarised, cell with vacuum): 6.4 min (132 atoms, 16 k-points, 8 steps) and 11 min (176 atoms, 12 k-points, 7 steps) on 16 vCPUs (AMD EPYC).", "r²SCAN single point, 4 runs (spin-polarised): from 4.5 min (44 atoms, 480 k-points) to 10 min (44 atoms, 528 k-points) on 16 vCPUs (AMD EPYC), summing to 28 min.", "r²SCAN single point with band energies, 2 runs (bands at 14 k-points, spin-polarised, cell with vacuum): 8.2 min (132 atoms, 30 k-points) and 10 min (176 atoms, 24 k-points) on 16 vCPUs (AMD EPYC).", "Together these used 25 vCPU-hours.", "These runs were for 2 cuts of its faces together."]}}